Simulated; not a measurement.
{"series": "Guests put into the same voids of amorphous TiN, in which only the guest changes", "guest": "Ag", "host": "amorphous TiN", "what": "One extra Ag atom, put in turn into each cell's roomiest void and the roomiest that lies 4.5 Å or more from that, and the lowest way that was found out of the place in which it comes to rest. That can be the site of a host atom, which it has pushed away. These are single hops, often uphill or with neighbours moving too, and not a path across the film.", "method": "Plane-wave PAW DFT in our DFT code, in neutral cells at the host's own lattice, with a Gaussian smearing of 0.1 eV and no vibrational terms. r²SCAN relaxed the atoms to about 0.025 eV/Å, and ran climbing-image elastic bands to 0.06, at the one k-point (¼, ¼, ¼) and without the program's default test that a top has only one unstable direction. Its energies are single points with a search for lower electronic states, on a shifted 2×2×2 mesh, with a smooth cutoff centred on 510 eV, and are extrapolated to no smearing. PBEsol and RPBE have the same structures, scaled to the host's volume in that functional, with no relaxation or search of their own, so a very low barrier can come out negative. They start from r²SCAN's state, or for a foreign guest from V to Ni afresh, with a moment on it.", "search": "The learned potential PET-MAD-S 1.6 let the guest fall, up to six times, to any lower state that it found within 2 Å or behind a barrier under 0.3 eV. It then pulled it in up to 16 directions until it rested in a well 2 Å or more away, and relaxed up to six of those paths. r²SCAN ran up to four of the lowest. From r²SCAN's start, another learned potential then made bands to up to 32 points around the guest, and r²SCAN ran up to three of the lowest. Where r²SCAN met a lower start, both searches proposed again from there, for up to six rounds in all. r²SCAN's lowest band from the last start that moves the guest 1.8 Å or more is given, with any that ends in a well preferred.", "definitions": "The solution energy is the cell's with the guest, less the host's and that of an atom of the guest's element. Where the host relaxed to a lower state once the guest was taken out, that state is the reference (host_settled_by_eV). The barrier is the path's top over its start, and the top over the element is the sum of those two. Any settling of the glass along the path counts in its top and end. Where the guest's resting place includes the chief moves of a still lower state, which the same cell reached once a guest was taken out in another run, that one is the reference (host_settled_in_another_run_by_eV). An element's reference is its crystal, relaxed in each functional: face-centred cubic Ag. A rate is (kT/h) exp(−barrier/kT), with that prefactor assumed, for a guest that is already at the start. It ignores the hop back, and so is no rate of diffusion. Neighbours lie within 0.45 Å of the sum of the two covalent radii. Charges and volumes are Bader's, and are null where the program warned of unstable basins at or beside the guest, and for Be, whose charges proved erratic. Moments are Hirshfeld's, and in a host that is otherwise no magnet a small one on the cell alone may be an artefact. atoms_near lists those within 3.6 Å of the guest, by their x, y and z from it in Å. band is at the one k-point, and gives each image's distance of the guest from its start in Å, and its energy in eV. Of the other bands, an unfinished one was usually stopped as too high, so its top is no saddle, and one to no well ends under 0.05 eV below its top. band's_warnings are the program's own codes. estimated_change_at_a_relaxed_volume_eV comes from the pressures and the bulk modulus, and isn't included in any value.", "lab_check": "This missed its check. It rests on three loose measurements of Cu's activation energy, with a mark of 25% on average. The last probably includes the energy of solution, and our mean top over the element is 58% under it. We found no value that we could use for amorphous Ta–N, Ta–Si–N, Ti–Si–N, W–N or a carbide. In 32 scored cases in metallic glasses the same barrier was on average 53% off, and too low in all. So these single hops' barriers and rates shouldn't be taken for those of long-range diffusion. No solution energy was checked.", "known_errors": "Sites differ, so in nitrides and carbides a case's mean solution energy has a standard error of about 0.24 eV (34% of its typical size), and its mean barrier one of 0.23 eV (18%). In other hosts those are 0.16 eV (26%) and 0.18 eV (16%). A missed path leaves a barrier too high, and a missed site leaves a solution energy too high and usually its barrier too low. A settling of the glass that no run exposed counts as binding, and leaves a solution energy too low. The later rounds of the search lowered the first round's top by over 0.1 eV in 161 of 791 voids. In 5% of hops the motion across the top is chiefly the host's, so the barrier of the guest's own step may differ. In 15 cases, a search twice as hard from another seed moved 90 solution energies by a mean of 0.24 eV (31% of their mean size): 22 down and 14 up by over 0.1 eV, and at worst by 2.0. It moved 88 barriers by a mean of 0.29 eV (22% of their mean size): 22 down and 24 up by over 0.1 eV, and at worst by 2.5. It moved those 15 cases' mean barriers by a mean of 0.16 eV (12% of their mean size). Going from the one k-point to the mesh moved 1309 barriers of voids and vacancies by a mean of 0.05 eV (5% of their mean size), and a 3×3×3 mesh then moved 16 voids' barriers by a mean of 0.02 eV (1% of their mean size). VASP's r²SCAN, on the same structures, differed from 23 barriers by a mean of 0.005 eV (0.5% of their mean size). The test of a top's order left 13 voids' barriers unchanged, 12 of them in metallic glasses. Three more, in trial cells of nitrides, gave no comparison, as the repeat found a lower start. No larger cell was tried.", "the_host": {"cells": "2 periodic cells with no surface, chosen from four or five for a low energy and no strong Bragg peak, though so small a cell can be partly ordered or demixed. Learned potentials quenched them from the melt (PET-MAD-S 1.6 at about 700 and 2000 K/ps), with springs to keep hot anions from pairing. The learned PET-MAD-S 1.6 annealed each briefly and kept whichever of 340 or more local disturbances, swaps of unlike atoms among them, lowered it, and r²SCAN relaxed it to about zero stress. Such a glass can still settle further, and a deposited film can be more porous, less pure or crystalline.", "atoms_in_a_cell": {"N": 60, "Ti": 60}, "in_r²SCAN_without_spin": {"density_g_cm3": 4.77, "one_cell's_rough_bulk_modulus_GPa": 200, "states_at_the_Fermi_level_per_eV_and_atom": 0.4, "mean_Bader_charges_e": {"N": -1.73, "Ti": 1.73}}}, "over_the_voids": {"solution_energy_eV": {"count": 4, "mean": {"r²SCAN": 2.03, "PBEsol": 1.71, "RPBE": 2.01}, "r²SCAN's_range": [2.84], "r²SCAN's_standard_error": 0.38, "methods'_agreement_beyond_0.05_eV": {"on_each_member's_sign": {"agree": 4, "disagree": 0}, "on_each_pair's_order": {"agree": 6, "disagree": 0}}}, "barrier_eV": {"count": 4, "mean": {"r²SCAN": 1.83, "PBEsol": 1.86, "RPBE": 1.64}, "r²SCAN's_range": [1.23], "r²SCAN's_standard_error": 0.35, "methods'_agreement_beyond_0.05_eV": {"on_each_member's_sign": {"agree": 4, "disagree": 0}, "on_each_pair's_order": {"agree": 6, "disagree": 0}}}, "top_over_the_element_eV": {"count": 4, "mean": {"r²SCAN": 3.86, "PBEsol": 3.57, "RPBE": 3.66}, "r²SCAN's_range": [3.46, 4.65], "r²SCAN's_standard_error": 0.28, "methods'_agreement_beyond_0.05_eV": {"on_each_member's_sign": {"agree": 4, "disagree": 0}, "on_each_pair's_order": {"agree": 5, "disagree": 0, "too_close_to_tell": 1}}}}, "voids": [{"cell": 1, "solution_energy_eV": {"r²SCAN": 2.0, "PBEsol": 1.66, "RPBE": 2.05}, "barrier_eV": {"r²SCAN": 1.47, "PBEsol": 1.53, "RPBE": 1.23}, "top_over_the_element_eV": {"r²SCAN": 3.46, "PBEsol": 3.19, "RPBE": 3.28}, "end_over_start_eV": {"r²SCAN": 0.76, "PBEsol": 0.74, "RPBE": 0.7}, "log10_of_the_hop's_rate_per_s": {"100 °C": {"r²SCAN": -6.9, "PBEsol": -7.8, "RPBE": -3.7, "spread": 4.1}, "400 °C": {"r²SCAN": 2.2, "PBEsol": 1.7, "RPBE": 4.0, "spread": 2.3}}, "in_r²SCAN": {"start's_distance_from_the_void_Å": 0.5, "at_the_start": {"neighbours": {"N": {"count": 2, "shortest_Å": 2.17, "mean_Å": 2.28}, "Ti": {"count": 9, "shortest_Å": 2.52, "mean_Å": 2.9}}, "charge_e": -0.52, "volume_Å³": 20.3, "moment_μB": 0.0, "atoms_near": "N -0.22 -2.15 -0.02; N 1.57 -0.14 -1.81; Ti -1.36 2.07 -0.46; Ti 1.50 1.51 1.57; Ti -1.37 -1.84 1.67; N -1.78 0.87 -2.06; Ti 2.84 -0.50 -0.13; Ti -1.86 -1.88 -1.23; Ti 1.14 -2.15 -1.65; Ti -1.23 1.15 2.55; Ti 1.64 1.98 -1.67; N 2.52 -0.33 1.83; N -0.50 2.71 1.51; Ti 1.39 -2.64 1.22; N 2.94 1.51 -0.02; N -3.07 -1.57 0.57; Ti -3.43 0.32 -0.74; N -0.20 3.25 -1.44; N -0.62 -1.80 -3.02"}, "host_atoms_displaced_over_1_Å_at_the_start": {"N": 1}, "rise_in_the_cell's_pressure_on_insertion_GPa": 1.54, "estimated_change_at_a_relaxed_volume_eV": {"solution_energy": -0.05, "barrier": -0.16}, "at_the_top": {"neighbours": {"N": {"count": 2, "shortest_Å": 2.23, "mean_Å": 2.35}, "Ti": {"count": 8, "shortest_Å": 2.54, "mean_Å": 2.79}}, "charge_e": -0.47, "volume_Å³": 19.1, "moment_μB": 0.0, "atoms_near": "N 2.21 -0.26 -0.25; N 0.04 -1.91 -1.57; Ti -0.52 1.96 1.52; Ti -1.49 -2.06 0.72; N 0.36 -2.13 1.61; Ti -1.24 -0.52 -2.41; Ti 1.52 -0.43 -2.33; Ti -2.71 0.49 0.67; Ti 1.70 -2.28 -0.07; Ti 2.18 1.88 -0.04; N 1.24 1.62 -2.10; N -1.62 0.55 2.39; Ti -0.63 2.50 -1.49; N -1.97 2.45 0.34; N 0.47 3.16 0.22; N -3.09 -1.52 -0.23"}, "moving_most_across_the_top": "N, 2.9 Å from the guest", "at_the_end": {"neighbours": {"N": {"count": 3, "shortest_Å": 2.32, "mean_Å": 2.45}, "Ti": {"count": 8, "shortest_Å": 2.58, "mean_Å": 2.8}}, "charge_e": -0.48, "volume_Å³": 19.7, "moment_μB": 0.0}, "jump_Å": 2.31, "neighbours_left_behind": 6, "other_atoms_that_moved_over_1_Å": ["N 2.9", "N 2.5", "Ti 1.3", "Ti 1.3"], "band": [[0.0, 0.0], [0.2, 0.55], [0.3, 1.07], [1.4, 1.49], [1.7, 1.59], [1.8, 1.3], [1.9, 0.78], [1.9, 0.5], [1.9, 0.03], [2.0, 0.96], [2.3, 0.79]], "band's_warnings": ["neb_end_point"], "other_bands'_tops_eV": ["2.24", "2.24 (unfinished)", "2.34 (unfinished)", "1.95 (unfinished)"], "moved_with_spin": false, "rise_in_the_cell's_pressure_from_start_to_top_GPa": 1.68}}, {"cell": 1, "took_the_site_of_a_host_atom": "N", "solution_energy_eV": {"r²SCAN": 2.84, "PBEsol": 2.6, "RPBE": 2.72}, "barrier_eV": {"r²SCAN": 1.81, "PBEsol": 1.78, "RPBE": 1.53}, "top_over_the_element_eV": {"r²SCAN": 4.65, "PBEsol": 4.37, "RPBE": 4.26}, "end_over_start_eV": {"r²SCAN": 1.35, "PBEsol": 1.18, "RPBE": 0.99}, "log10_of_the_hop's_rate_per_s": {"100 °C": {"r²SCAN": -11.5, "PBEsol": -11.1, "RPBE": -7.8, "spread": 3.7}, "400 °C": {"r²SCAN": -0.4, "PBEsol": -0.2, "RPBE": 1.7, "spread": 2.1}}, "in_r²SCAN": {"start's_distance_from_the_void_Å": 2.7, "at_the_start": {"neighbours": {"N": {"count": 3, "shortest_Å": 2.4, "mean_Å": 2.45}, "Ti": {"count": 9, "shortest_Å": 2.55, "mean_Å": 2.86}}, "charge_e": -0.43, "volume_Å³": 19.4, "moment_μB": 0.0, "atoms_near": "N 0.28 -2.21 0.90; N 1.94 0.74 -1.30; N 1.71 0.39 1.76; Ti -1.22 -2.12 -0.69; Ti -0.05 1.56 2.06; Ti 0.36 2.18 -1.50; Ti -2.13 0.64 -1.66; N 0.71 2.71 0.55; Ti 0.83 -1.24 2.51; N 0.55 -2.12 -1.98; N -0.47 0.71 -2.84; Ti 1.87 -2.32 -0.39; Ti 1.11 -0.38 -2.78; Ti 2.58 1.66 0.43; Ti -2.33 -0.76 1.93; N -0.77 -0.14 3.12; N -2.41 -1.35 -2.17; N -2.87 -2.05 0.59; N -1.74 2.67 -1.64"}, "host_atoms_displaced_over_1_Å_at_the_start": {"N": 1, "Ti": 1}, "rise_in_the_cell's_pressure_on_insertion_GPa": 2.96, "estimated_change_at_a_relaxed_volume_eV": {"solution_energy": -0.17, "barrier": -0.25}, "at_the_top": {"neighbours": {"Ti": {"count": 8, "shortest_Å": 2.48, "mean_Å": 2.8}}, "charge_e": -0.96, "volume_Å³": 24.7, "moment_μB": 0.0}, "moving_most_across_the_top": "N, 2.7 Å from the guest", "at_the_end": {"neighbours": {"N": {"count": 1, "shortest_Å": 2.29, "mean_Å": 2.29}, "Ti": {"count": 8, "shortest_Å": 2.49, "mean_Å": 2.79}}, "charge_e": -0.63, "volume_Å³": 20.9, "moment_μB": 0.0}, "jump_Å": 2.73, "neighbours_left_behind": 8, "other_atoms_that_moved_over_1_Å": ["N 1.8", "N 1.8"], "band": [[0.0, 0.0], [0.2, 0.32], [0.2, 0.06], [0.3, 0.39], [0.4, 0.94], [0.8, 1.18], [1.8, 1.53], [2.4, 1.53], [2.5, 1.64], [2.6, 1.56], [2.7, 1.27]], "other_bands'_tops_eV": ["1.71", "4.92 (unfinished)", "5.01 (unfinished)"], "moved_with_spin": false, "rise_in_the_cell's_pressure_from_start_to_top_GPa": 1.65}}, {"cell": 2, "doubts": ["Some of these results are doubtful; see the notes after them."], "solution_energy_eV": {"PBEsol": 0.73, "RPBE": 1.16}, "barrier_eV": {"PBEsol": 2.84, "RPBE": 2.64}, "top_over_the_element_eV": {"PBEsol": 3.57, "RPBE": 3.8}, "end_over_start_eV": {"PBEsol": 2.1, "RPBE": 2.05}, "log10_of_the_hop's_rate_per_s": {"100 °C": {"r²SCAN": -25.3, "PBEsol": -25.5, "RPBE": -22.8, "spread": 2.7}, "400 °C": {"r²SCAN": -8.0, "PBEsol": -8.2, "RPBE": -6.7, "spread": 1.5}}, "host_settled_by_eV": {"r²SCAN": 0.41}, "in_r²SCAN": {"start's_distance_from_the_void_Å": 0.5, "at_the_start": {"neighbours": {"N": {"count": 2, "shortest_Å": 2.22, "mean_Å": 2.32}, "Ti": {"count": 11, "shortest_Å": 2.6, "mean_Å": 3.04}}, "charge_e": -0.26, "volume_Å³": 19.2, "moment_μB": 0.0}, "host_atoms_displaced_over_1_Å_at_the_start": {"N": 1}, "rise_in_the_cell's_pressure_on_insertion_GPa": 0.75, "estimated_change_at_a_relaxed_volume_eV": {"solution_energy": -0.04, "barrier": -0.14}, "at_the_top": {"neighbours": {"N": {"count": 3, "shortest_Å": 2.2, "mean_Å": 2.36}, "Ti": {"count": 7, "shortest_Å": 2.5, "mean_Å": 2.88}}, "charge_e": -0.06, "volume_Å³": 18.8, "moment_μB": 0.0, "atoms_near": "N 1.00 -0.89 -1.74; N 1.07 0.08 2.16; N -0.88 2.18 -0.76; Ti -0.42 -1.51 1.95; Ti -1.29 -0.62 -2.07; Ti 0.39 2.34 0.91; N -1.86 -1.88 -0.44; N 1.95 2.10 -0.39; Ti 2.76 0.71 0.78; Ti 1.83 -2.33 -0.83; Ti 0.72 2.21 -2.04; N 1.20 -2.96 1.10; Ti 2.28 -1.59 2.04; N -0.52 0.75 -3.34"}, "moving_most_across_the_top": "the guest", "at_the_end": {"neighbours": {"N": {"count": 2, "shortest_Å": 2.2, "mean_Å": 2.37}, "Ti": {"count": 9, "shortest_Å": 2.59, "mean_Å": 2.88}}, "charge_e": -0.4, "volume_Å³": 19.2, "moment_μB": 0.0}, "jump_Å": 3.91, "neighbours_left_behind": 10, "other_atoms_that_moved_over_1_Å": ["N 1.4", "Ti 1.4", "Ti 1.2"], "band": [[0.0, 0.0], [0.1, 0.93], [0.2, 0.96], [1.1, 1.52], [2.7, 2.75], [3.4, 2.58], [3.9, 2.19]], "other_bands'_tops_eV": ["3.47", "3.47 (unfinished)", "3.85 (unfinished)", "4.21 (unfinished)", "4.27 (unfinished)", "3.27 (unfinished)"], "proposed_paths_that_gave_no_band": 1, "moved_with_spin": false, "rise_in_the_cell's_pressure_from_start_to_top_GPa": 1.39}, "notes_on_the_results": {"doubts": ["The host settled by 0.4 eV around this guest, so its cell is no longer quite the one that other guests met."]}}, {"cell": 2, "took_the_site_of_a_host_atom": "N", "doubts": ["Some of these results are doubtful; see the notes after them."], "solution_energy_eV": {"r²SCAN": 2.25, "PBEsol": 1.88, "RPBE": 2.13}, "barrier_eV": {"r²SCAN": 1.23, "PBEsol": 1.27, "RPBE": 1.16}, "top_over_the_element_eV": {"r²SCAN": 3.48, "PBEsol": 3.15, "RPBE": 3.29}, "end_over_start_eV": {"r²SCAN": 1.04, "PBEsol": 0.82, "RPBE": 1.03}, "log10_of_the_hop's_rate_per_s": {"100 °C": {"r²SCAN": -3.7, "PBEsol": -4.3, "RPBE": -2.8, "spread": 1.5}, "400 °C": {"r²SCAN": 4.0, "PBEsol": 3.6, "RPBE": 4.4, "spread": 0.8}}, "host_settled_in_another_run_by_eV": {"r²SCAN": 0.24}, "in_r²SCAN": {"start's_distance_from_the_void_Å": 1.6, "at_the_start": {"neighbours": {"N": {"count": 1, "shortest_Å": 2.21, "mean_Å": 2.21}, "Ti": {"count": 10, "shortest_Å": 2.5, "mean_Å": 3.06}}, "charge_e": -0.26, "volume_Å³": 19.8, "moment_μB": 0.0}, "host_atoms_displaced_over_1_Å_at_the_start": {"N": 1, "Ti": 1}, "rise_in_the_cell's_pressure_on_insertion_GPa": 2.96, "estimated_change_at_a_relaxed_volume_eV": {"solution_energy": -0.24, "barrier": -0.04}, "at_the_top": {"neighbours": {"N": {"count": 1, "shortest_Å": 2.2, "mean_Å": 2.2}, "Ti": {"count": 8, "shortest_Å": 2.54, "mean_Å": 2.94}}, "charge_e": -0.27, "volume_Å³": 20.1, "moment_μB": 0.0}, "moving_most_across_the_top": "Ti, 3.8 Å from the guest", "at_the_end": {"neighbours": {"N": {"count": 3, "shortest_Å": 2.28, "mean_Å": 2.45}, "Ti": {"count": 9, "shortest_Å": 2.51, "mean_Å": 3.0}}, "charge_e": -0.17, "volume_Å³": 20.5, "moment_μB": 0.0}, "jump_Å": 2.07, "neighbours_left_behind": 5, "other_atoms_that_moved_over_1_Å": ["Ti 3.1"], "band": [[0.0, 0.0], [0.2, 0.43], [0.3, 0.67], [0.3, 0.92], [0.3, 1.2], [0.3, 0.68], [0.4, 0.65], [0.8, 0.53], [1.7, 0.48], [1.9, 0.78], [2.1, 0.99]], "band's_warnings": ["neb_end_point"], "other_bands'_tops_eV": ["3.13 (unfinished)", "3.34 (unfinished)"], "moved_with_spin": false, "rise_in_the_cell's_pressure_from_start_to_top_GPa": 0.27}, "notes_on_the_results": {"doubts": ["The motion across the top is chiefly that of other atoms, so the barrier of the hopping atom's own step may differ."]}}], "run_times": ["a search for paths on the learned potential PET-MAD-S 1.6 (121 atoms): 7,633 s on 16 vCPUs (AMD EPYC).", "r²SCAN relaxations and elastic bands in our DFT code, for a guest in a void, 9 runs (121 atoms): 25 to 99 s each on one H200.", "searches for saddles and their ends with a learned potential, and not DFT, 4 runs (121 atoms): 44 to 114 s each on one shared H100.", "searches for lower electronic states, and single points in r²SCAN, PBEsol and RPBE, in our DFT code, 7 runs (120 to 121 atoms): 33 to 98 s each on one H200.", "a search for paths on the learned potential PET-MAD-S 1.6 (121 atoms): 1,994 s on 4 vCPUs (AMD EPYC).", "r²SCAN relaxation of an element's crystal in our DFT code (1 atoms): 8 s on 8 vCPUs (AMD EPYC).", "PBEsol relaxation of an element's crystal in our DFT code (1 atoms): 6 s on 8 vCPUs (AMD EPYC).", "RPBE relaxation of an element's crystal in our DFT code (1 atoms): 7 s on 8 vCPUs (AMD EPYC)."]}